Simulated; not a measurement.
{"formula": "Zr2Rh3Ir3", "space_group": "Pmmm", "property": "orbital make-up of the electronic states", "method": {"name": "r²SCAN, with Löwdin's projections of the states", "program": "our DFT code", "known_error": "In our tests on 61 crystals, our DFT code and VASP agreed within 0.05 eV on a centre and 1 point on a share nine times in ten, but another choice of orbitals often changes a share by 10 to 60% of itself, and typically moves a centre by 0.1 eV, or by 0.3 for an early metal's d and 0.7 for a metal's p."}, "notes": ["Our DFT code projects the states on free atoms' orbitals, made orthogonal by Löwdin's method, and our own script averages over energy, so counts and shares are approximate.", "A shell's centre is the mean energy of the middle 80% of its filled states, over all its element's atoms, and its marks are the means around their 10% and 90% points. Its count includes its share of the bonds, so a formally empty shell has one too.", "Energies are from the Fermi level, and states are counted down to −12 eV, or −17 for Zr 4d. A shell may have gaps between its marks, so its centre is a mean and needn't be a level. Weight in a distant band can pull a mark far out, and the centre too.", "Densities of states are of both spins, and are converged to about 5%, except beside narrow peaks and in dips. Those at the Fermi level are averaged over about 0.1 eV, so beside a steep edge they take in its tail.", "The rest of the states lies in shells that aren't named, such as most elements' outer s, or in no orbital, as between the atoms. Most metals' empty p shells aren't projected on, so their neighbours' counts and shares take in part of that weight.", "These states are calculated without spin–orbit coupling, which would split Ir 5d."], "values": {"filled_shells": {"Zr 4d": {"electrons_per_atom": 3.0, "centre_eV": -3.05, "lower_mark_eV": -5.4, "upper_mark_eV": -0.6}, "Rh 4d": {"electrons_per_atom": 8.2, "centre_eV": -2.68, "lower_mark_eV": -4.9, "upper_mark_eV": -0.8}, "Ir 5d": {"electrons_per_atom": 7.9, "centre_eV": -2.93, "lower_mark_eV": -5.1, "upper_mark_eV": -0.8}}, "states_at_the_fermi_level_per_eV_per_atom": 0.7, "mean_states_per_eV_per_atom_in_ranges_from_the_fermi_level": {"−1.5 to 0 eV": 1.17, "−0.3 to 0 eV": 0.93, "0 to 0.3 eV": 0.58, "0 to 1.5 eV": 0.48}, "shares_at_the_fermi_level_percent": {"Ir 5d": 36, "Rh 4d": 30, "Zr 4d": 16, "the rest": 18}, "states_at_the_fermi_level_per_eV_per_atom_of_its_element": {"Zr 4d": 0.44, "Rh 4d": 0.56, "Ir 5d": 0.66}}, "structure": {"cell": {"a": 3.937, "b": 3.954, "c": 7.873}, "sites": [["Zr", "2q", 0, 0, 0.2494], ["Rh", "1b", 0.5, 0, 0], ["Rh", "1d", 0.5, 0, 0.5], ["Rh", "1e", 0, 0.5, 0], ["Ir", "1g", 0, 0.5, 0.5], ["Ir", "2t", 0.5, 0.5, 0.2506]], "relaxed_in": "r²SCAN", "starting_structure": "a calculated one from the Alexandria database"}, "ground_state": {"method": "r²SCAN", "program": "our DFT code", "energy_above_hull_meV_per_atom": 0, "magnetic_order": "none"}, "notes_on_the_results": {"notes": ["Within 1.5 eV of the Fermi level the density of states, per eV and atom and averaged over about 0.1 eV, is highest (1.72) at −1.15 eV. Within 1.5 eV of the Fermi level it is lowest (0.12) at the upper end of that range."]}, "run_times": {"this_property": ["Our DFT code, r²SCAN single point with density of states (8 atoms, 405 k-points, 2,601-point k-mesh for the density of states): 24 s on 16 vCPUs (AMD EPYC)."]}}